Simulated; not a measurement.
{"formula": "MnSn2", "space_group": "I4/mcm", "property": "relaxed structure and ground state", "method": {"name": "vdW-DF3-opt2", "program": "VASP 6.6.1", "in_general": "The crystal is relaxed with density functional theory in VASP, a plane-wave PAW code, using vdW-DF3-opt2, a nonlocal van der Waals functional, with spin. DFT starts from a learned potential's guess (PET-MAD or PET-OMat) where that lies near the starting structure, and from the starting structure too where the guess goes far. A few collinear magnetic orders are tried wherever a moment survives, and the relaxation keeps the starting symmetry unless such an order lowers it. All this is at 0 K, for perfectly ordered crystals, without zero-point energy, spin–orbit coupling or a Hubbard U. VASP gives the energies, forces and stresses, and our own optimiser moves the atoms and the cell, with the stress corrected for the finite cutoff.", "caveats": ["This functional's exchange is a GGA's, which makes a magnetic insulator's gap far too narrow, or closes it. In our test rev-vdW-DF2 gave NiCl₂ 1.0 eV, where HSE06 gave 4.2."]}, "notes": ["This functional's exchange is a GGA's, which makes a magnetic insulator's gap far too narrow, or closes it. In our test rev-vdW-DF2 gave NiCl₂ 1.0 eV, where HSE06 gave 4.2."], "caution": "Some of these results are doubtful; see the notes after them.", "structure": {"cell": {"a": 6.58, "c": 5.381}, "sites": [["Mn", "4a", 0, 0, 0.25], ["Sn", "8h", 0.164, 0.664, 0]], "relaxed_in": "vdW-DF3-opt2", "starting_structure": "a measured one from the Crystallography Open Database", "before_relaxation": {"space_group": "I4/mcm", "cell": {"a": 6.644, "c": 5.421}, "sites": [["Mn", "4a", 0, 0, 0.25], ["Sn", "8h", 0.1614, 0.6614, 0]]}}, "values": {"volume_Å3_per_atom": 19.42, "density_g_per_cm3": 8.33, "formation_energy_eV_per_atom": 0.006, "band_gap_eV": 0.0, "magnetic_order": "antiferromagnetic", "net_spin_moment_μB_per_formula_unit": 0.0, "largest_atomic_spin_moment_μB": 2.41}, "measured": ["Measured at 157 K: a = 6.644 Å and c = 5.421 Å (Dong and DiSalvo, Acta Crystallographica E, 2005; COD 2207460). The relaxed volume is 2.6% smaller. In the measured cell, the relaxed fractional coordinates put every atom within 0.03 Å of its measured place."], "notes_on_the_results": {"notes": ["Relaxed MnSn₂: space group I4/mcm, 6 atoms in the primitive cell, 19.42 Å³ per atom, 8.33 g/cm³", "Neighbours: Mn has 2 Mn at 2.69 Å and 8 Sn at 2.80 Å. Sn has 4 Mn at 2.80 Å and 11 Sn at 3.05 to 3.48 Å.", "Formation energy: 0.006 eV per atom, from antiferromagnetic fcc Mn (space group Fm-3m, not its usual form) and white Sn (space group I4_1/amd; vdW-DF3-opt2 puts this form 13 meV per atom lower than grey Sn).", "Magnetism: undecided, since the lowest states are too close to rank with confidence. One has a net moment of 2.1 μB per formula unit, and the results here are for another, which is antiferromagnetic, with no net moment. Spins are parallel out to 2.69 Å, and opposed in 1/4 of the Mn–Mn pairs at 4.65 Å and in 1/5 at 5.38 Å. The spins form (110) layers 4.7 Å apart, two up and two down. The moments within atomic spheres, whose radii are about 0.4 of each atom's shortest bond and so grow with it, are Mn ±2.41; Sn ±0.06 and 0.00 μB.", "This is the lowest state found from 16 collinear starts. On the structure relaxed from parallel spins, rougher runs with fewer k-points give the states these energies in meV per Mn, by the share of Mn–Mn pairs that are opposed: this order (none at 2.69 Å and 1/4 at 4.65 Å), 0.0; parallel, 0; none at 2.69 Å and half at 4.65 Å, +7.1; half at 2.69 Å and all at 4.65 Å, +20; all at 2.69 Å and all at 4.65 Å, +127. With each relaxed and with the full k-points, this state lies 1.8 meV per Mn below parallel spins. The list leaves out further states, from +64 up.", "This order shifts atoms by up to 0.02 Å, which is averaged out in the structure above.", "Band gap (vdW-DF3-opt2): none, so it is a metal. The density of states at the Fermi level, averaged over about 0.1 eV, is 0.59 per eV per atom."]}, "run_times": {"this_calculation": ["VASP, vdW-DF3-opt2 single point, 20 runs: from 29 s (6 atoms, 192 k-points, light settings) to 8.9 min (12 atoms, 256 k-points, spin-polarised) on 16 vCPUs, summing to 49 min.", "VASP, vdW-DF3-opt2 single point, 5 runs (24 atoms, spin-polarised): from 6.4 min (64 k-points, light settings) to 27 min (128 k-points) on 32 vCPUs, summing to 64 min.", "The learned potential PET-OMat, finite-difference Hessian to precondition DFT's relaxation, 5 runs: from 9 s (6 atoms) to 12 s (12 atoms) on 4 vCPUs (AMD EPYC), summing to 50 s.", "VASP, vdW-DF3-opt2 relaxation, 4 runs (spin-polarised): from 4.3 min (6 atoms, 192 k-points, 4 steps) to 24 min (12 atoms, 256 k-points, 3 steps) on 16 vCPUs (AMD EPYC), summing to 44 min.", "VASP, vdW-DF3-opt2 relaxation (24 atoms, 48 k-points, spin-polarised, 5 steps): 50 min on 32 vCPUs (AMD EPYC).", "VASP, vdW-DF3-opt2 single point with band energies (24 atoms, 128 k-points, bands at 82 k-points, spin-polarised): 71 min on 32 vCPUs (AMD EPYC).", "Together these used 123 vCPU-hours."]}}